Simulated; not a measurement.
{"formula": "Na2CaPbBr6", "space_group": "R3", "property": "refractive index and optical absorption", "method": {"name": "r²SCAN+rVV10 by independent particles, moved to HSE06's gap, without excitons, local fields, phonons or spin–orbit coupling", "program": "dft", "known_error": "In our tests on 54 crystals with direct gaps over 1.2 eV, it missed the refractive index measured below the gap by 3% on average, while Abbe numbers were about a quarter too high, and absorption near the edge was often only half the measured."}, "notes": ["If p, d or f levels of Pb form a band edge, spin–orbit coupling mixes them, which can shrink the spread between polarisations.", "The onsets share the error of HSE06's gap. In our tests on ten halides of Tl or Pb, HSE06 without spin–orbit coupling missed the measured gap by 0.3 eV on average, either way.", "In our tests on five halides of Tl or Pb, HSE06's gap with the coupling was 0.4 to 1.0 eV narrower than the measured one.", "Coordinates of k are in the reciprocal axes of the conventional cell.", "The remaining notes are on the crystal's structure and ground state.", "Without spin–orbit coupling, the gap in r²SCAN+rVV10 of a halide of Tl or Pb is typically about 10% too narrow.", "With spin–orbit coupling a gap in r²SCAN+rVV10 is usually too narrow, so it needn't be nearer the real one than the gap without."], "caution": "Some of these results are doubtful; see the notes after them.", "structure": {"cell": {"a": 7.377, "c": 19.993}, "sites": [["Na", "3a", 0, 0, 0], ["Na", "3a", 0, 0, 0.496], ["Ca", "3a", 0, 0, 0.691], ["Pb", "3a", 0, 0, 0.1941], ["Br", "9b", 0.0136, 0.7048, 0.5966], ["Br", "9b", 0.0201, 0.3498, 0.7611]], "relaxed_in": "r²SCAN+rVV10", "starting_structure": "a calculated one from the Alexandria database"}, "values": {"refractive_index_at_long_wavelengths": 1.88, "electronic_permittivity": 3.52, "refractive_index_at_589_nm": 1.93, "refractive_index_at_589_nm_by_polarisation": {"across c": 1.94, "along c": 1.92}, "birefringence_at_long_wavelengths": 0.013, "birefringence_at_589_nm": 0.014, "abbe_number": 22, "onset_of_direct_absorption_at_1_per_μm_eV": 4.84, "onset_above_band_gap_eV": 0.02, "onset_of_direct_absorption_at_10_per_μm_eV": 4.97, "direct_absorption_at_589_nm_per_μm": 0, "efficiency_of_an_ideal_solar_cell_0.5_μm_thick_by_direct_absorption_percent": 0.0}, "ground_state": {"method": "r²SCAN+rVV10", "program": "dft", "energy_above_hull_meV_per_atom": 23, "magnetic_order": "none"}, "notes_on_the_results": {"notes": ["Every transition is moved up by 0.49 eV, which makes the least direct gap 4.84 eV, as in HSE06. The band gap in HSE06 is 4.82 eV, and without phonons nothing is absorbed between the two.", "The transition across r²SCAN+rVV10's least direct gap, at the zone-boundary point k = (0, 0, 1.5), is allowed: its Kane energy 2|p|²/m is 1.09 eV, as a mean over polarisations (0.00 across c and 3.3 along c).", "Some polarisation reaches 1 per μm at 4.84 eV, and at 4.93 eV all of them do, a spread of 0.09 eV. By axis, it is first reached at 4.93 eV across c and 4.84 eV along c.", "Up to 12 eV, the mean ε₂, smoothed by 0.1 eV, has peaks of 5.9 at 5.2 eV, 6.0 at 6.0 eV, 3.0 at 7.4 eV and 3.9 at 9.8 eV.", "Spin–orbit coupling, which is left out, narrows the least direct gap by 0.80 eV, and may move the onsets by as much."]}, "run_times": {"this_property": ["HSE06 single point with band energies (10 atoms, 16 k-points, bands at 3 k-points): 23 s on 16 vCPUs (Intel Xeon).", "r²SCAN+rVV10 single point with independent-particle optics (10 atoms, 4×4×4 k-mesh, 102 bands, k·p interpolation between the k-points): 39 s on 4 vCPUs (Intel Xeon).", "r²SCAN+rVV10 single point with independent-particle optics (10 atoms, 4×4×4 k-mesh, 1 k-point for the optics, 32 empty bands): 63 s on 4 vCPUs (Intel Xeon).", "Together these used 13 vCPU-minutes."]}}